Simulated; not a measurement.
{"formula": "Ba2CaF6", "space_group": "Immm", "property": "point defect", "of": {"defect": "interstitial H"}, "method": {"name": "r²SCAN supercell at one k-point, searched from several starting structures in PBEsol, relaxed in VASP, given its energies by single points in our DFT code, corrected for its size, and set against HSE06's band edges", "program": "VASP 6.6.1 for the supercells' structures, with our DFT code for their energies, our DFT code for the band edges and the permittivity, and pydefect 0.10.1 for the correction", "known_error": "Hydrogen's levels were 0.07 eV from measured ones on average in eight semiconductors, though in wide gaps it came out deep where a shallow state is also seen; formation energies were 0.5 eV off for Schottky and Frenkel pairs, nearly all in halides, and a like calculation of neutral oxygen vacancies was 0.8 eV off. All those tests but the oxygen vacancies' had VASP's energies for the supercells, and not our DFT code's. The cells weren't relaxed again in our DFT code, which would usually change the energies only slightly."}, "notes": ["Charges from +1 to −1 were calculated, in a supercell of 72 atoms whose images lie 10.3 Å apart. There, at one mean-value k-point, away from Γ, VASP relaxed eleven defect structures with PBEsol, and then, with r²SCAN, the best at each charge that the defect held. A relaxation stops, often at its first step in the second functional, once it is predicted to gain under 4 meV more in the first or 8 meV in the second, and that gain is counted. One that runs out of steps may have up to 50 meV left. The size correction (after Kumagai and Oba) uses a static permittivity of 7.6 to 11.1 by axis.", "Only its likeliest places were calculated, so a lower one may have been missed. Only the nearest neighbours are listed, so longer bonds may be left out. HSE06 often makes so wide a gap too narrow, by a few tenths of an eV or, in the widest, by over 2 eV, so levels may lie further from one edge or both than is given, and one just inside the true gap may be missed. The edges' error also passes into the formation energies of charged states, and of those with a shallow or localised carrier.", "The remaining notes are on the crystal's structure and ground state.", "The gap of a halide in r²SCAN is typically 25 to 35% too narrow, by our tests."], "values": {"host_band_gap_eV": 8.66, "stable_charges": [1, -1], "transition_levels": [{"charges": "+1/-1", "above_valence_band_eV": 5.74, "below_conduction_band_eV": 2.91}], "formation_energy_with_fermi_level_at_valence_band_top_eV": {"+1": -3.65, "0": 3.01, "-1": 7.84}, "formation_energy_with_fermi_level_in_mid_gap_eV": 0.68, "growth_for_these_energies": {"favours_the_defect": "most", "chemical_potentials_from_elements_at_0_K_eV": {"H": -0.71}, "in_equilibrium_with": ["H₂ gas at 1000 K and 1 bar"]}}, "structure": {"cell": {"a": 4.219, "b": 5.993, "c": 12.493}, "sites": [["Ba", "4i", 0, 0, 0.3368], ["Ca", "2a", 0, 0, 0], ["F", "4h", 0, 0.278, 0.5], ["F", "8l", 0, 0.2347, 0.1536]], "relaxed_in": "r²SCAN", "starting_structure": "a calculated one from the Alexandria database"}, "ground_state": {"method": "r²SCAN", "program": "our DFT code", "energy_above_hull_meV_per_atom": 43, "magnetic_order": "none"}, "notes_on_the_results": {"notes": ["Aligned by the mean electrostatic potential, HSE06's valence-band top lies 1.02 eV below r²SCAN's, and its conduction-band bottom 0.39 eV above r²SCAN's, whose gap is 7.25 eV with the supercell's settings. Unless it is said below, a deep level stays put while those edges move, so its depth changes by that edge's shift.", "The formation energies and levels are from single points in our DFT code with r²SCAN, at the same k-point, on the structures that VASP relaxed: the perfect cell's and the defect's at charges of +1, 0 and −1. The elements' energies are our DFT code's too, as the chemical potentials are. The structures, the spins and the orbitals that decide which states count are VASP's. So are r²SCAN's own gap and band edges above.", "The level (+1/−1) takes more than one electron at once (negative U), and there the charge 0 lies 0.92 eV higher.", "At a charge of +1, it has 2 F at 1.13 Å. At a charge of −1, it has 8 F at 2.63 to 2.86 Å, 2 Ca at 2.75 to 3.01 Å and 4 Ba at 2.80 Å.", "H₂ is taken as no richer than at 1000 K and 1 bar, and all else is at 0 K. Steam and hydrogen's other gaseous compounds are counted only as solids at 0 K, so in a crystal that hydrogen reduces easily the true formation energy is higher. With the Fermi level less than 3.65 eV above the valence-band top, or less than 0.82 eV below the conduction-band bottom, its energy is below zero, so it would form until it had pushed the Fermi level back."]}, "run_times": {"this_property": ["Our DFT code, r²SCAN single point (9 atoms, 64 k-points): 6 s on 4 vCPUs (Intel Xeon).", "Our DFT code, HSE06 single point with band energies (9 atoms, 48 k-points, bands at 5 k-points): 29 s on 16 vCPUs (AMD EPYC).", "Our DFT code, r²SCAN single point with band energies (9 atoms, 135 k-points, bands at 4 k-points): 9 s on 4 vCPUs (Intel Xeon).", "Our DFT code, r²SCAN DFPT Γ-point phonons, permittivity and Born charges with their ground state (9 atoms, 64 k-points, further k-points of its own for the field's response): 17 s on 16 vCPUs (AMD EPYC).", "pydefect, finite-size charge corrections, 11 runs: 2 to 3 s each on 4 vCPUs, summing to 23 s.", "Our DFT code, r²SCAN single point, 4 runs (1 k-point): from 24 s (73 atoms, charged cell) to 51 s (73 atoms, spin-polarised) on 4 vCPUs (Intel Xeon), summing to 2.3 min.", "Its runs, timed or not, include those on the perfect crystal, and any on an element, but not those behind its hull of competing phases."]}}